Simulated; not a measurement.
{"formula": "CsRb2LaF6", "space_group": "C2/m", "property": "relaxed structure and formation energy", "method": {"name": "r²SCAN", "program": "dft", "known_error": "On oxides and halides in our tests, it missed measured formation enthalpies by 0.07 eV per atom and volumes by 1% on average. Its competing phases and elements may have used any of our builds. Put on one zero, their energies agreed within 0.13 meV per atom in nine of ten, but about one magnetic run in fifty ended in another state."}, "notes": ["A learned potential took the relaxation's first steps, and DFT finished it. No distortion of lower symmetry was looked for, except any that an order of spins or orbitals brings, so the crystal may be unstable against one.", "The hull is built from a list of measured and predicted phases of these elements, in the same method. Most of those were relaxed by a learned potential and then loosely by DFT, which in a few left the potential's cell as it was.", "A label such as F1 counts that element's sites, in the structure's order.", "The formation energy is relative to bcc Cs, bcc Rb, double hcp La and F₂ molecules.", "Our list of phases has no other structure of this formula, so none was compared.", "The gap of a halide in r²SCAN is typically 25 to 35% too narrow, by our tests."], "values": {"formation_energy_eV_per_atom": -3.489, "energy_above_hull_meV_per_atom": 61, "cohesive_energy_eV_per_atom": 4.63, "band_gap_eV": 6.38, "gap_is_direct": true, "least_direct_gap_eV": 6.38, "density_g_per_cm3": 3.81, "volume_Å3_per_atom": 24.24, "magnetic_order": "none", "dimensions_of_bonding": 3, "is_polar": false, "nearest_neighbours_Å": {"La–F": 2.33, "Rb–F": 2.76, "Cs–F": 2.9}, "neighbours": {"Cs": "6 F (4 at 2.90 and 2 at 3.05 Å) [CsF₆ octahedron, angles 81 to 99°]", "Rb": "5 F (1 at 2.76, 2 at 2.81 and 2 at 2.87 Å)", "La": "6 F at 2.33 Å [LaF₆ octahedron, angles 87 to 93°]", "F1": "1 La at 2.33 Å, 1 Rb at 2.76 Å and 1 Cs at 3.05 Å", "F2": "1 La at 2.33 Å, 2 Rb at 2.81 and 2.87 Å and 1 Cs at 2.90 Å"}, "lowest_mixture_of_other_formulas": [{"formula": "RbLaF4", "space_group": "Pnma", "share_of_atoms": 0.6, "formation_energy_eV_per_atom": -4.007, "structure_is_from": "the Materials Project"}, {"formula": "CsF", "space_group": "Fm-3m", "share_of_atoms": 0.2, "formation_energy_eV_per_atom": -2.856, "structure_is_from": "the Materials Project"}, {"formula": "RbF", "space_group": "Fm-3m", "share_of_atoms": 0.2, "formation_energy_eV_per_atom": -2.87, "structure_is_from": "the Materials Project"}], "energy_above_that_mixture_meV_per_atom": 61}, "structure": {"cell": {"a": 11.945, "b": 6.987, "c": 6.997, "beta": 123.86}, "sites": [["Cs", "2a", 0, 0, 0], ["Rb", "4i", 0.2476, 0, 0.7128], ["La", "2d", 0, 0.5, 0.5], ["F", "4i", 0.2928, 0, 0.1455], ["F", "8j", 0.0853, 0.2705, 0.3717]], "relaxed_in": "r²SCAN", "before_relaxation": {"source": "a calculated one from the Alexandria database", "space_group": "C2/m", "cell": {"a": 12.126, "b": 7.086, "c": 7.02, "beta": 124.01}, "sites": [["Cs", "2a", 0, 0, 0], ["Rb", "4i", 0.2478, 0, 0.7116], ["La", "2d", 0, 0.5, 0.5], ["F", "4i", 0.2934, 0, 0.1489], ["F", "8j", 0.0821, 0.2723, 0.3691]]}}, "notes_on_the_results": {"notes": ["No moments survive from a start with parallel spins.", "The band gap is direct, at Γ."]}, "run_times": {"relaxation_and_ground_state": ["The learned potential PET-MAD, first guess at the structure, which DFT may not use (10 atoms): 13 s on 4 vCPUs (AMD EPYC).", "r²SCAN single point, 2 runs (10 atoms): 14 s (48 k-points, spin-polarised) and 30 s (180 k-points) on 4 vCPUs (Intel Xeon).", "r²SCAN relaxation (10 atoms, 48 k-points, 4 steps): 15 s on 4 vCPUs (Intel Xeon).", "r²SCAN single point with band energies, 2 runs (10 atoms, 48 k-points): 13 s (bands at 10 k-points) and 26 s (bands at 68 k-points) on 4 vCPUs (Intel Xeon).", "Together these used 7.4 vCPU-minutes."]}}